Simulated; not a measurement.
{"formula": "Ba2Rh5Sn4", "space_group": "Fmmm", "property": "electric field gradients and quadrupole couplings", "method": {"name": "r²SCAN", "program": "dft", "known_error": "In our tests on 74 crystals, 83 quadrupole couplings of various elements lay typically 10% from the measured ones, and within 25% four times in five, though small ones can be far off."}, "notes": ["The gradients are for atoms at rest. Vzz is the tensor's principal value of largest size. A coupling is the size of eQVzz/h, for the isotope's tabulated quadrupole moment Q (Stone, IAEA, INDC(NDS)-0833, 2021). A site's number counts its element's sites in the structure's order.", "Spin–orbit coupling is left out, which can move the gradients at and beside Sn. In our tests it moved some heavy elements' by next to nothing, and Bi's in Bi₂Se₃ by over half."], "caution": "Some of these results are doubtful; see the notes after them.", "values": {"sites": {"Ba": {"Vzz_1e21_V_per_m2": 9.62, "asymmetry": 0.94, "Vzz_axis": "along c (towards a neighbouring Ba)", "isotope": "137Ba", "quadrupole_coupling_size_MHz": 54.9, "highest_NQR_line_MHz": 31.2}, "Rh1": {"Vzz_1e21_V_per_m2": -1.33, "asymmetry": 0.19}, "Rh2": {"Vzz_1e21_V_per_m2": 3.51, "asymmetry": 0.56}, "Rh3": {"Vzz_1e21_V_per_m2": -2.65, "asymmetry": 0.33}, "Sn": {"Vzz_1e21_V_per_m2": -16.4, "asymmetry": 0.52}}}, "structure": {"cell": {"a": 6.123, "b": 10.71, "c": 15.429}, "sites": [["Ba", "8i", 0, 0, 0.3734], ["Rh", "4a", 0, 0, 0], ["Rh", "8e", 0.25, 0.25, 0], ["Rh", "8f", 0.25, 0.25, 0.25], ["Sn", "16m", 0, 0.1636, 0.1276]], "relaxed_in": "r²SCAN", "starting_structure": "a calculated one from the Alexandria database"}, "ground_state": {"method": "r²SCAN", "program": "dft", "energy_above_hull_meV_per_atom": 22, "magnetic_order": "none"}, "notes_on_the_results": {"notes": ["At Rh1, Rh2, Rh3 and Sn, a coarser mesh of k-points may change the gradient by up to a quarter, or by 0.04 × 10²¹ V/m² where it is small.", "Where the asymmetry is near 1, Vzz's sign and axis say little."]}, "run_times": {"this_property": ["r²SCAN single point with electric field gradients, 2 runs (11 atoms): 15 s (8×8×8 k-mesh) and 20 s (864 k-points) on 16 vCPUs (AMD EPYC)."]}}